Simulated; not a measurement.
{"step": "Ta(CH3O)(NH)* → Ta(NH)* + CH3O*", "face": "ε-TaN(10-11)", "about": "Part of a network of reactions for the thermal atomic layer deposition of TaN on itself. The slab was cut from the crystal at rev-vdW-DF2's lattice (a = 5.210, c = 2.913 Å), and is 9.2 Å thick, with its lowest 58% of atoms held and N outermost. In rev-vdW-DF2 it had the lowest surface energy of 12 endings with the film's own formula, of 4 low-index faces that aren't polar, each in its smallest cell. In rev-vdW-DF2's tests of this slab with Cl, CO and an adatom, a finer k-mesh than the energies' moved an energy of adsorption by up to 0.02 eV (0.7%), a wider cell (where the site was the same) by 0.006 eV (0.3%), and more held layers by 0.03 eV (1.1%), where the percentages are of those energies' mean size. Vibrations are taken on a rigid slab, so by the reduced mass the stretch of a bond to one of its N, other than H's, can be a quarter or more too low. The film is taken to be this form of the crystal, though it may grow in another, or be amorphous.", "method": "Plane-wave PAW DFT in our DFT code. rev-vdW-DF2 made the structures and vibrations, from starts that learned potentials proposed, and r²SCAN+rVV10, optB88-vdW and RPBE are single points on those structures. optB88-vdW is close kin to rev-vdW-DF2, so their agreement shows little, and RPBE has no dispersion, so it binds large fragments too weakly. A star marks what is adsorbed. Each fragment is alone in its cell on a clean face, where a film that grows is crowded and rough. Energies are electronic, with no zero-point energy unless they say so. The slab is Ta48N48, with its lowest 56 atoms held, in a cell of 1.12 nm² by 25 Å, with a dipole correction. Its k-mesh is 2×2 shifted for structures and 3×3 shifted for energies, which are extrapolated from a Gaussian smearing of 0.2 eV. Each energy had a search for lower electronic states. rev-vdW-DF2's also tested for a magnet, and the other methods have spin only where it found one. Wavenumbers are with the slab held still, so by the reduced mass the stretch of a bond to one of its atoms is too low, by up to about half where that atom is much the lighter. Reactants and products are each at their lowest found, and apart, from runs that aren't among those timed here. Atoms count as bonded within 1.22 times the sum of their covalent radii plus 0.1 Å, and hollows of different stacking aren't told apart.", "search": "The learned potential PET-MAD began 18 scans and 40 guesses with the bonds half made, and refined the lowest, which it also tried at 24 other places. Another learned potential climbed from 32 copies of the lowest tops. DFT tried 3 of the lowest paths, and a lower one may exist. Moves between sites and conformers are taken to be faster than the step. One calculator jumped between all these structures, which is the likely cause of any warning on its trajectory's energy.", "known_errors": ["Against 15 barriers of small molecules on Ru, Rh, Ir and NiAl, derived from measurements (three are those of functionals that match molecular beams, one of them RPBE), the mean absolute error was 0.41 eV (46% of the mean size) in rev-vdW-DF2, 0.50 (55%) in r²SCAN+rVV10, 0.35 (39%) in optB88-vdW and 0.16 (18%) in RPBE. On average rev-vdW-DF2 put the 7 from the gas 0.56 eV (77%) too low, the 5 splittings on the surface 0.29 eV (31%) too low and the 3 recombinations 0.28 eV (22%) too high. In rev-vdW-DF2, 29 differences between them of over 0.2 eV (0.87 on average) were 58% off, and 86% had the right sign. So rev-vdW-DF2 missed our pass mark (0.2 eV and 25%, with differences under 50% off and 85% right in sign). RPBE met it. Trends between faces are barely tested. No measured case had a halogen, a precursor or a large ligand, or was on Mo or a silicide.", "In all 26 whole reactions that were checked against tabulated enthalpies (of metal halides, carbonyls and RuO₄), all four methods put the way from the gaseous precursor to the film too far uphill, by a mean 1.6 to 1.9 eV a molecule (47% to 57% of the mean size). Their spread doesn't show this error, and how it's shared among the steps is unknown.", "A random 162 steps were searched again on PET-MAD alone, about three times as hard and from another seed. In rev-vdW-DF2 its top was over 0.1 eV lower (about 14% of a typical barrier) in 24, and that much higher in 11. Only 10 of the lower ones were converged saddles that lead to the products, and those were at most 0.5 eV lower.", "As a test of the program alone, VASP made r²SCAN+rVV10 single points on the same structures for 1099 steps of smaller fragments without spin. Its barriers differed from our DFT code's by a mean 0.004 eV (0.6% of their mean size), and by at most 0.03."], "outcome": "The top is a saddle that was converged on DFT's forces, with a negative curvature along its mode. DFT relaxations from its two sides gave the structures before and after it. Those could stop at 0.05 eV/Å, so either may be a shelf and no true minimum.", "top_above_the_reactants_eV": {"rev-vdW-DF2": 0.97, "r²SCAN+rVV10": 1.02, "optB88-vdW": 0.92, "RPBE": 1.28, "range": "0.36 eV, 34% of their mean size (0.10 eV without RPBE)"}, "reaction_energy_eV": {"rev-vdW-DF2": 0.18, "r²SCAN+rVV10": 0.21, "optB88-vdW": 0.14, "RPBE": 0.69, "range": "0.55 eV, 180% of their mean size (0.07 eV without RPBE)", "signs": "agree"}, "rates": {"about": "By transition-state theory, at kT/h over the highest in free energy of the top and the two sides, with no tunnelling, diffusion or count of equivalent paths. Where two fragments meet, a constant is per site, and is to be multiplied by both coverages. The adsorbate's atoms vibrate harmonically on a rigid slab, with imaginary modes and those under 50 cm⁻¹ raised to that, which understates the entropy of what is loosely bound.", "°C": [200, 300, 400], "forward": {"rev-vdW-DF2_zero_point_change_to_the_top_eV": -0.04, "rev-vdW-DF2_prefactor_over_the_top_at_300_°C_per_s": "1.1e+12", "log10_rate_constant_per_s": {"rev-vdW-DF2": [2.1, 3.8, 5.1], "r²SCAN+rVV10": [1.5, 3.3, 4.6], "optB88-vdW": [2.6, 4.3, 5.4], "RPBE": [-1.3, 1.1, 2.7], "range": [3.9, 3.2, 2.7], "range_without_RPBE": [1.1, 1.0, 0.8]}}, "backward": {"rev-vdW-DF2_zero_point_change_to_the_top_eV": -0.04, "rev-vdW-DF2_prefactor_over_the_top_at_300_°C_per_s": "1.9e+13", "log10_rate_constant_per_s": {"rev-vdW-DF2": [5.2, 6.7, 7.7], "r²SCAN+rVV10": [5.0, 6.5, 7.5], "optB88-vdW": [5.4, 6.8, 7.8], "RPBE": [7.4, 8.4, 9.2], "range": [2.4, 1.9, 1.7], "range_without_RPBE": [0.4, 0.3, 0.3]}}}, "in_rev-vdW-DF2": {"apart": {"Ta(CH3O)(NH)*": "Ta to 1 N and 4 Ta; N to 2 Ta", "Ta(NH)*": "Ta to 1 N and 4 Ta; N to 2 Ta", "CH3O*": "O to 2 Ta"}, "along_the_path": {"before": {"eV_against_the_top_on_the_structures_mesh": -0.8, "parting_Ta1–O6_Å": 2.05, "bonded": "Ta to 1 N and 4 Ta; O to 1 Ta; N to 1 Ta"}, "top": {"eV_against_the_top_on_the_structures_mesh": 0.0, "parting_Ta1–O6_Å": 2.84, "bonded": "Ta to 1 N and 4 Ta; O to 1 Ta; N to 2 Ta"}, "after": {"eV_against_the_top_on_the_structures_mesh": -0.57, "parting_Ta1–O6_Å": 4.01, "bonded": "Ta to 1 N and 4 Ta; O to 2 Ta; N to 2 Ta"}}, "at_the_top": {"bonds_to_the_slab_Å": {"Ta1–N(s)": [2.04], "Ta1–Ta(s)": [2.67, 2.78, 3.2, 3.27], "O6–Ta(s)": [1.97], "N7–Ta(s)": [2.15, 2.34]}, "own_bonds_Å": {"C2–H3": 1.1, "C2–H4": 1.1, "C2–H5": 1.11, "C2–O6": 1.41, "Ta1–N7": 2.01, "N7–H8": 1.03}, "bader_charge_e": -0.78, "bader_charges_e": {"Ta1": 0.95, "C2": 0.51, "H3": 0.01, "H4": 0.03, "H5": -0.01, "O6": -1.17, "N7": -1.48, "H8": 0.38}, "work_function_eV": {"clean": 4.28, "with_it": 3.56}, "d_band_centre_of_the_bonded_atoms_when_clean_eV": 0.9, "largest_move_of_a_slab_atom_Å": 0.23, "wavenumbers_cm-1": "121i 50 98 109 117 136 170 174 248 418 451 526 658 733 1059 1123 1140 1413 1425 1435 2851 2943 2978 3324", "structure_Å": "Ta1 0.00 0.00 1.18; C2 -1.32 -3.67 2.37; H3 -0.87 -3.57 3.37; H4 -2.41 -3.53 2.45; H5 -1.13 -4.70 1.99; O6 -0.76 -2.72 1.49; N7 -1.35 1.46 0.90; H8 -2.05 1.77 1.60; Ta(s) 0.93 0.32 -1.31; Ta(s) -2.53 0.31 -0.76; Ta(s) -0.50 -2.23 -0.40; Ta(s) -0.38 2.80 -0.48; N(s) 1.30 -1.21 0.17"}}, "run_times": ["a search for a fragment's poses with the learned potential PET-MAD (104 atoms): 665 s on 16 vCPUs (Intel Xeon).", "a search for a step's saddles with the learned potential PET-MAD (104 atoms): 1,325 s on 16 vCPUs (Intel Xeon).", "rev-vdW-DF2 search for a saddle and its ends in our DFT code, with the learned potential PET-MAD choosing the steps, 2 runs (104 atoms): 2,127 to 5,503 s each on 16 vCPUs (AMD EPYC, Intel Xeon).", "rev-vdW-DF2 relaxation of a slab in our DFT code (96 atoms): 72 s on 16 vCPUs (AMD EPYC).", "rev-vdW-DF2 single point on a slab in our DFT code, with a search for lower electronic states, 3 runs (96 to 104 atoms): 51 to 1,028 s each on 16 vCPUs (AMD EPYC, Intel Xeon).", "r²SCAN+rVV10 single point on a slab in our DFT code, with a search for lower electronic states, 2 runs (96 to 104 atoms): 333 to 514 s each on 16 vCPUs (AMD EPYC, Intel Xeon).", "optB88-vdW single point on a slab in our DFT code, with a search for lower electronic states, 2 runs (96 to 104 atoms): 78 to 138 s each on 16 vCPUs (AMD EPYC).", "RPBE single point on a slab in our DFT code, with a search for lower electronic states, 2 runs (96 to 104 atoms): 153 to 215 s each on 16 vCPUs (Intel Xeon).", "searches for saddles and their ends with a learned potential, and not DFT (104 atoms): 44 s on one shared H100.", "rev-vdW-DF2 force constants of an adsorbate by finite differences in our DFT code, 2 runs (104 atoms): 1,004 to 2,399 s each on 16 vCPUs (Intel Xeon)."]}